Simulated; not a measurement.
{"formula": "P", "space_group": "Cmce", "property": "one free layer's structure and bands, and the energy to peel it off the crystal", "method": {"name": "r²SCAN+rVV10, with HSE06 for the gap that is marked so", "program": "dft", "known_error": "In our tests its exfoliation energies lay within the wide scatter of measurements for three crystals and 35% under the one measurement for a fourth, the gaps of 11 monolayers were on average a fifth narrower than tunnelling spectra give on a substrate (which itself narrows them), and the ionisation energies of three dichalcogenides were within 0.15 eV of the usual values on a substrate, so that with the narrow gaps their affinities came out 0.4 to 0.6 eV too large, while wide-gap BN's ionisation energy was 1.5 eV too small. Those tests were all without HSE06."}, "notes": ["The layer's values leave out spin–orbit coupling.", "The layer was relaxed with about 14 Å of vacuum between its images, keeping its symmetry, and wasn't tested for distortions or unstable vibrations. Its cell is converged to about 0.3% by its stress, with any steps made between relaxations in fixed cells.", "The space group and the ground state are the bulk crystal's, as are the sizes of the errors in the later notes, though their warnings about the method hold for the layer too."], "caution": "Some of these results are doubtful; see the notes after them.", "values": {"exfoliation_energy_meV_per_Å2": 24.9, "exfoliation_energy_meV_per_atom": 92, "layer_band_gap_eV": 1.02, "layer_gap_is_direct": true, "layer_valence_top_at": "Γ", "layer_conduction_bottom_at": "Γ", "layer_band_gap_hse06_eV": 1.52, "layer_ionisation_energy_eV": 5.19, "layer_electron_affinity_eV": 4.17, "layer_magnetic_order": "none", "layer_thickness_between_outermost_nuclei_Å": 2.09, "layer_strain_when_freed_percent": {"least": -0.5, "greatest": 2.7}, "layer_spacing_in_the_crystal_Å": 5.35, "shortest_contact_between_layers_Å": 3.71}, "structure": {"free_layer": {"layer_group_in_its_standard_setting": "pman", "cell": {"a": 3.286, "b": 4.587, "gamma": 90.0}, "columns": ["element", "x", "y", "height_Å"], "atoms": [["P", 0.0, 0.9103, -1.046], ["P", 0.5, 0.5897, -1.046], ["P", 0.0, 0.0897, 1.046], ["P", 0.5, 0.4103, 1.046]], "relaxed_in": "r²SCAN+rVV10"}, "bulk_crystal": {"cell": {"a": 3.302, "b": 10.695, "c": 4.467}, "sites": [["P", "8f", 0, 0.0991, 0.0851]], "relaxed_in": "r²SCAN+rVV10", "starting_structure": "a measured one from the Crystallography Open Database"}}, "ground_state": {"method": "r²SCAN+rVV10", "program": "dft", "energy_above_hull_meV_per_atom": 0, "magnetic_order": "none"}, "notes_on_the_results": {"notes": ["Where the edges lie is less sure than the gap, since other valleys may come close.", "In HSE06, by the DFT code, at the same positions and without spin–orbit coupling, the layer's gap is 1.52 eV, direct or nearly so. The crystal's gap in HSE06 is 0.40 eV.", "The shortest contact between the crystal's layers is P–P, which may be partly a chemical bond, unlike those in the van der Waals crystals of our tests.", "The remaining notes are on the crystal's structure and ground state.", "The ground state's bands, in r²SCAN+rVV10, touch or overlap only slightly, and that functional can close a real gap."]}, "run_times": {"this_property": ["r²SCAN+rVV10 single point, 3 runs (4 atoms, 2,873 k-points): 4 to 12 s each on 16 vCPUs (AMD EPYC), summing to 21 s.", "r²SCAN+rVV10 single point, 2 runs (4 atoms, cell with vacuum): 6 s (221 k-points) and 12 s (35 k-points) on 4 vCPUs.", "r²SCAN+rVV10 relaxation in a fixed cell, 5 runs (4 atoms, 221 k-points, cell with vacuum): from 8 s to 17 s (both of those: 4 steps) on 16 vCPUs, summing to 58 s.", "r²SCAN+rVV10 single point with band energies, 2 runs (4 atoms, 35 k-points, cell with vacuum): 5 s (bands at 5 k-points) and 14 s (bands at 69 k-points) on 4 vCPUs (AMD EPYC).", "HSE06 single point with band energies, 4 runs (4 atoms): from 18 s (300 k-points, bands at 4 k-points) to 50 s (70 k-points, bands at 7 k-points) on 16 vCPUs, summing to 2.2 min.", "Together these used 58 vCPU-minutes."]}}